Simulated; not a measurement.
{"formula": "CaIrPdSi2", "space_group": "I-4m2", "property": "plasma frequency and Fermi velocity", "method": {"name": "r²SCAN", "program": "The DFT code and BoltzTraP2 26.3.1", "known_error": "In our tests on 28 metals, its plasma frequencies missed the measured ones by 13% in the median and were mostly too high, most of all in the magnets Fe and FeSn, at 1.7 and 2.6 times the measured."}, "notes": ["BoltzTraP2 interpolated the bands from 264 irreducible k-points. The sums over the Fermi surface are at 300 K, without spin–orbit coupling. The plasma frequency is Drude's, unscreened. All electrons are taken to have one mean free path λ, which isn't calculated. Correlations that make electrons heavier are left out."], "structure": {"cell": {"a": 4.105, "c": 10.051}, "sites": [["Ca", "2a", 0, 0, 0], ["Ir", "2c", 0, 0.5, 0.25], ["Pd", "2d", 0, 0.5, 0.75], ["Si", "4e", 0, 0, 0.3773]], "relaxed_in": "r²SCAN", "starting_structure": "a calculated one from the Open Quantum Materials Database"}, "values": {"plasma_frequency_eV": 4.36, "rms_fermi_velocity_1e5_m_per_s": 4.71, "resistivity_times_mean_free_path_1e-16_ohm_m2": 13.4, "lowest_plasma_frequency_eV": 4.12, "highest_plasma_frequency_eV": 4.47, "resistivity_times_mean_free_path_along_best_axis_1e-16_ohm_m2": 12.0, "resistivity_times_mean_free_path_along_worst_axis_1e-16_ohm_m2": 17.3}, "ground_state": {"method": "r²SCAN", "program": "dft", "energy_above_hull_meV_per_atom": 44, "magnetic_order": "none"}, "notes_on_the_results": {"notes": ["The plasma frequency is 4.47 eV in the ab plane and 4.12 along c, with a root mean square of 4.36. On their own k-mesh, these sums have 0.56 states per eV and atom at the Fermi level.", "The resistivity times λ is 12.0 × 10⁻¹⁶ Ω m² in the ab plane and 17.3 along c, with a harmonic mean of 13.4."]}, "run_times": {"this_property": ["r²SCAN single point with band energies, 3 runs (5 atoms, 512 k-points): from 15 s (bands at 89 k-points) to 24 s (bands at 320 k-points) on 4 vCPUs (AMD EPYC), summing to 63 s.", "BoltzTraP2, band interpolation and Boltzmann transport, 2 runs (5 atoms, 3 bands): 6 s (89 irreducible k-points) and 8 s (264 irreducible k-points) on 4 vCPUs (AMD EPYC).", "Together these used 5.1 vCPU-minutes."]}}